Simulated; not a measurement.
{"formula": "TeO3", "space_group": "C2/m", "property": "Seebeck coefficient against doping and temperature", "of": {"carriers": "holes"}, "method": {"name": "Boltzmann equation at a constant relaxation time, on r²SCAN's bands with spin–orbit coupling and without rVV10", "program": "The DFT code and BoltzTraP2 26.3.1", "known_error": "In our only tests with gaps over 1 eV in r²SCAN, on three oxides and TiCoSb, whose gaps reach 2.2 eV, it fell short of all 14 measured coefficients, typically by a third."}, "notes": ["BoltzTraP2 interpolated the bands from 201 k-points that symmetry leaves distinct, and misses further points near the edges by about 2 meV.", "Each mass is that of one parabolic band with as many holes and the same conductivity or Seebeck coefficient.", "The values without an axis are for grains of all orientations side by side. In so low a symmetry the axes are the conductivity's principal ones, which are found anew at each doping and temperature.", "While one sign of carrier conducts, the coefficient depends on how the relaxation time changes with energy, and not on its length. The second set of values has scattering in proportion to the density of states, which in doped crystals missed measurements by more, nearly always falling short, and sometimes had the wrong sign.", "Doping only moves the Fermi level in the static crystal's bands, which is crude at 10²¹ per cm³. Phonon drag and polarons are left out, and whether the crystal can be so doped or so heated isn't calculated.", "The remaining notes are on the crystal's structure and ground state.", "The gap in r²SCAN+rVV10 is typically 20 to 30% too narrow, by our tests."], "caution": "Some of these results are doubtful; see the notes after them.", "values": {"net_doping_per_cm3": [1e+18, 1e+19, 1e+20, 1e+21], "seebeck_coefficient_microvolt_per_K": {"300 K": [745, 547, 351, 172], "600 K": [846, 648, 450, 257], "900 K": [892, 694, 496, 299]}, "seebeck_coefficient_with_scattering_by_density_of_states_microvolt_per_K": {"300 K": [670, 472, 276, 96], "600 K": [780, 581, 384, 194], "900 K": [840, 642, 444, 250]}, "seebeck_coefficient_by_axis_microvolt_per_K": {"best conducting": {"300 K": [734, 535, 339, 158], "600 K": [834, 636, 438, 246], "900 K": [882, 684, 485, 289]}, "second": {"300 K": [735, 537, 340, 157], "600 K": [887, 689, 490, 292], "900 K": [914, 716, 517, 318]}, "third": {"300 K": [817, 619, 423, 240], "600 K": [836, 637, 440, 247], "900 K": [892, 694, 495, 300]}}, "conductivity_over_relaxation_time_1e18_per_ohm_m_s": {"300 K": [0.0074, 0.074, 0.73, 6.4], "600 K": [0.0048, 0.048, 0.47, 4.5], "900 K": [0.0037, 0.037, 0.37, 3.6]}, "conductivity_over_relaxation_time_by_axis_1e18_per_ohm_m_s": {"best conducting": {"300 K": [0.014, 0.14, 1.3, 11], "600 K": [0.008, 0.08, 0.79, 7.3], "900 K": [0.0059, 0.059, 0.58, 5.6]}, "second": {"300 K": [0.0054, 0.054, 0.53, 4.5], "600 K": [0.0032, 0.032, 0.32, 3.2], "900 K": [0.0029, 0.029, 0.29, 2.8]}, "third": {"300 K": [0.0031, 0.031, 0.31, 3.3], "600 K": [0.0031, 0.031, 0.31, 2.9], "900 K": [0.0024, 0.024, 0.24, 2.3]}}, "fermi_level_below_the_valence_band_top_eV": {"300 K": [-0.16, -0.1, -0.04, 0.03], "600 K": [-0.39, -0.27, -0.15, -0.03], "900 K": [-0.64, -0.47, -0.29, -0.1]}, "conductivity_mass_in_electron_masses": {"300 K": [3.8, 3.8, 3.9, 4.4], "600 K": [5.9, 5.9, 5.9, 6.3], "900 K": [7.6, 7.6, 7.6, 7.9]}, "seebeck_mass_in_electron_masses": {"300 K": [7.0, 7.0, 7.1, 7.5], "600 K": [7.7, 7.7, 7.7, 7.8], "900 K": [7.3, 7.3, 7.3, 7.3]}, "highest_power_factor_over_relaxation_time_1e10_W_per_m_K2_s": {"300 K": 19, "600 K": 30, "900 K": 32}, "doping_at_that_power_factor_per_cm3": {"300 K": 1e+21, "600 K": 1e+21, "900 K": 1e+21}, "seebeck_coefficient_at_that_power_factor_microvolt_per_K": {"300 K": 172, "600 K": 257, "900 K": 299}, "gap_of_these_bands_eV": 2.86}, "structure": {"cell": {"a": 5.166, "b": 8.939, "c": 4.975, "beta": 109.62}, "sites": [["Te", "4g", 0, 0.1664, 0], ["O", "4i", 0.1961, 0, 0.2314], ["O", "8j", 0.2375, 0.1885, 0.7707]], "relaxed_in": "r²SCAN+rVV10", "starting_structure": "a calculated one from the Alexandria database"}, "ground_state": {"method": "r²SCAN+rVV10", "program": "dft", "energy_above_hull_meV_per_atom": 72, "magnetic_order": "none"}, "notes_on_the_results": {"notes": ["The bands have a gap of 2.86 eV, against a gap of 2.85 eV without spin–orbit coupling.", "Within 0.3 eV of their top, the valence bands have maxima at a point near k = (0.31, 1, −0.33) (2 valleys), at a point near k = (0.51, 0.01, 0.31) (2 valleys, 0.14 eV lower) and at a point near k = (0, 0.64, 0) (2 valleys, 0.22 eV lower). Here k is in the reciprocal axes of the conventional cell. Valleys with a barrier of under 15 meV between them count as one.", "The highest power factor is sought among the dopings of 10¹⁷ to 10²¹ per cm³ that give the coefficient the carriers' own sign, and leave the Fermi level within 0.5 eV of the gap. At 300, 600 and 900 K it is still rising at one of those limits.", "The remaining notes are on the crystal's structure and ground state.", "The crystal lies 72 meV per atom above another structure of this formula, a measured one (COD 7035629) in space group R-3c, whose strongest bonds, judged by their lengths, form a three-dimensional network."]}, "run_times": {"this_property": ["r²SCAN single point, 2 runs (8 atoms): 7 s (100 k-points) and 12 s (392 k-points) on 4 vCPUs (AMD EPYC).", "r²SCAN single point with band energies, 3 runs (8 atoms, 100 k-points): from 5 s (bands at 15 k-points) to 10 s (bands at 187 k-points) on 4 vCPUs (AMD EPYC), summing to 20 s.", "r²SCAN+SOC single point with band energies, 3 runs (8 atoms, 100 k-points): from 6 s (bands at 12 k-points) to 13 s (bands at 113 k-points) on 16 vCPUs (AMD EPYC), summing to 30 s.", "BoltzTraP2, band interpolation and Boltzmann transport (8 atoms, 9 bands, 201 irreducible k-points): 13 s on 4 vCPUs (AMD EPYC).", "BoltzTraP2, band interpolation and search for valleys (8 atoms, 9 bands, 201 irreducible k-points): 6 s on 4 vCPUs (AMD EPYC).", "Together these used 12 vCPU-minutes."]}}